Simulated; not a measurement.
{"series": "Crystals in Pnma with 4 Ge, 4 Lu and 4 X in the primitive cell: Hall coefficients", "what_changes": "the element X, and at times its site or the structure's type", "about": "These values are gathered from the members' own records, and the series may have further members that aren't given here. A pair of members is compared in the methods that have both. The methods disagree on it if two put it in opposite orders, each by more than any stated margin, and it's otherwise too close to tell if one is within that margin. Signs are counted likewise. A percentage is null where the mean size is within the margin. Agreement between methods doesn't show that they're right.", "quantities": [{"quantity": "the mean weak-field Hall coefficient at 295 K, for equal mean free paths, in 1e-10 m³/C", "methods_and_checks": ["Plane-wave PAW DFT, on perfect crystals at zero pressure, some of which may really be disordered, or stable only at another pressure or temperature. The main method is r²SCAN. Every method takes the main one's 0 K lattice. The transport is semiclassical, and the scattering isn't calculated: all states are assumed to have equal paths. The mean is a third of the Hall tensor's trace, and is negative for electrons. Our Hall coefficients missed their lab check, which was fixed beforehand for equal paths. In 15 nonmagnetic compounds at room temperature, two of them silicides and none an aluminide, the main method's differed from the measured ones by a median 59%, with one sign wrong, and 5 of 14 elements' signs were wrong too. For equal times the compounds' differed by 57%, with no sign wrong. With the phonons' own scattering they differed by 39%, with no sign wrong, in the 14 that gave a value. Most of the measurements are of films or were read off figures, and three doubtful ones were left out. Other studies of three of our worst misses, which we looked for only afterwards, differ from those used by up to tenfold and lie nearer to ours, so these figures may overstate our errors up to twofold."], "members": [{"member": "LuNiGe (Pnma)", "note": "In HSE06 the program warned of a possible lower state, with a gap or unpaired spins, though true metals can get that warning too. None was searched for. In r²SCAN its ρλ differs 2.3-fold between directions, so a polycrystal's Hall coefficient can lie far from this mean.", "r²SCAN": 2.6, "PBEsol": 2.38, "LAK": 2.68, "HSE06": 2.48, "r²SCAN with spin–orbit coupling": 2.6}, {"member": "LuRuGe (Pnma)", "note": "In HSE06 the program warned of a possible lower state, with a gap or unpaired spins, though true metals can get that warning too. None was searched for. In r²SCAN its ρλ differs 2.7-fold between directions, so a polycrystal's Hall coefficient can lie far from this mean.", "r²SCAN": 4.79, "PBEsol": 4.87, "LAK": 4.88, "HSE06": 5.73, "r²SCAN with spin–orbit coupling": 4.7}, {"member": "LuRhGe (Pnma)", "note": "In r²SCAN its bands' parts of the mean Hall coefficient for equal paths nearly cancel, so unequal scattering could change even its sign.", "r²SCAN": 0.107, "PBEsol": 0.246, "LAK": 0.069, "HSE06": -0.104, "r²SCAN with spin–orbit coupling": 0.197}, {"member": "LuIrGe (Pnma)", "note": "The mean Hall coefficient's sign depends on the scattering: r²SCAN's for equal paths is the opposite of that for equal times, and so may be wrong. In r²SCAN its bands' parts of the mean Hall coefficient for equal paths nearly cancel, so unequal scattering could change even its sign.", "r²SCAN": -0.936, "PBEsol": -0.631, "LAK": -1.34, "HSE06": -1.67, "r²SCAN with spin–orbit coupling": -1.24}, {"member": "LuPtGe (Pnma)", "note": "In HSE06 the program warned of a possible lower state, with a gap or unpaired spins, though true metals can get that warning too. None was searched for. In r²SCAN its ρλ differs 2.2-fold between directions, so a polycrystal's Hall coefficient can lie far from this mean.", "r²SCAN": 2.18, "PBEsol": 1.82, "LAK": 2.32, "HSE06": 2.36, "r²SCAN with spin–orbit coupling": 2.41}], "agreement": {"margin": 0.05, "all methods": {"on_each_member's_sign": {"agree": 4, "disagree": 1}, "on_each_pair's_order": {"agree": 10, "disagree": 0}}, "PBEsol against r²SCAN": {"on_each_member's_sign": {"agree": 5, "disagree": 0}, "on_each_pair's_order": {"agree": 10, "disagree": 0}, "mean_difference": -0.0112, "mean_absolute_difference_as_percent_of_the_mean_size": 10.4, "mean_absolute_difference_in_changes_between_members_as_percent_of_their_mean_size": 12.1}, "LAK against r²SCAN": {"on_each_member's_sign": {"agree": 5, "disagree": 0}, "on_each_pair's_order": {"agree": 10, "disagree": 0}, "mean_difference": -0.0264, "mean_absolute_difference_as_percent_of_the_mean_size": 7.1, "mean_absolute_difference_in_changes_between_members_as_percent_of_their_mean_size": 8.7}, "HSE06 against r²SCAN": {"on_each_member's_sign": {"agree": 4, "disagree": 1}, "on_each_pair's_order": {"agree": 10, "disagree": 0}, "mean_difference": 0.011, "mean_absolute_difference_as_percent_of_the_mean_size": 20.6, "mean_absolute_difference_in_changes_between_members_as_percent_of_their_mean_size": 26.8}, "r²SCAN with spin–orbit coupling against r²SCAN": {"on_each_member's_sign": {"agree": 5, "disagree": 0}, "on_each_pair's_order": {"agree": 10, "disagree": 0}, "mean_difference": -0.0148, "mean_absolute_difference_as_percent_of_the_mean_size": 6.7, "mean_absolute_difference_in_changes_between_members_as_percent_of_their_mean_size": 8.9}}}, {"quantity": "the mean weak-field Hall coefficient at 295 K, for equal relaxation times, in 1e-10 m³/C", "methods_and_checks": ["Plane-wave PAW DFT, on perfect crystals at zero pressure, some of which may really be disordered, or stable only at another pressure or temperature. The main method is r²SCAN. Every method takes the main one's 0 K lattice. The transport is semiclassical, and the scattering isn't calculated: all states are assumed to have equal times. The mean is a third of the Hall tensor's trace, and is negative for electrons. Our Hall coefficients missed their lab check, which was fixed beforehand for equal paths. In 15 nonmagnetic compounds at room temperature, two of them silicides and none an aluminide, the main method's differed from the measured ones by a median 59%, with one sign wrong, and 5 of 14 elements' signs were wrong too. For equal times the compounds' differed by 57%, with no sign wrong. With the phonons' own scattering they differed by 39%, with no sign wrong, in the 14 that gave a value. Most of the measurements are of films or were read off figures, and three doubtful ones were left out. Other studies of three of our worst misses, which we looked for only afterwards, differ from those used by up to tenfold and lie nearer to ours, so these figures may overstate our errors up to twofold."], "members": [{"member": "LuNiGe (Pnma)", "note": "In HSE06 the program warned of a possible lower state, with a gap or unpaired spins, though true metals can get that warning too. None was searched for. In r²SCAN its ρλ differs 2.3-fold between directions, so a polycrystal's Hall coefficient can lie far from this mean.", "r²SCAN": 3.14, "PBEsol": 3.08, "LAK": 3.03, "HSE06": 2.94, "r²SCAN with spin–orbit coupling": 3.17}, {"member": "LuRuGe (Pnma)", "note": "In HSE06 the program warned of a possible lower state, with a gap or unpaired spins, though true metals can get that warning too. None was searched for. In r²SCAN its ρλ differs 2.7-fold between directions, so a polycrystal's Hall coefficient can lie far from this mean.", "r²SCAN": 3.56, "PBEsol": 3.68, "LAK": 3.28, "HSE06": 4.02, "r²SCAN with spin–orbit coupling": 3.6}, {"member": "LuRhGe (Pnma)", "note": "In r²SCAN its bands' parts of the mean Hall coefficient for equal paths nearly cancel, so unequal scattering could change even its sign.", "r²SCAN": 0.916, "PBEsol": 0.516, "LAK": 1.03, "HSE06": 2.01, "r²SCAN with spin–orbit coupling": 0.93}, {"member": "LuIrGe (Pnma)", "note": "The mean Hall coefficient's sign depends on the scattering: r²SCAN's for equal paths is the opposite of that for equal times, and so may be wrong. In r²SCAN its bands' parts of the mean Hall coefficient for equal paths nearly cancel, so unequal scattering could change even its sign.", "r²SCAN": 3.37, "PBEsol": 2.31, "LAK": 4.07, "HSE06": 11.0, "r²SCAN with spin–orbit coupling": 4.23}, {"member": "LuPtGe (Pnma)", "note": "In HSE06 the program warned of a possible lower state, with a gap or unpaired spins, though true metals can get that warning too. None was searched for. In r²SCAN its ρλ differs 2.2-fold between directions, so a polycrystal's Hall coefficient can lie far from this mean.", "r²SCAN": 4.06, "PBEsol": 3.73, "LAK": 4.17, "HSE06": 4.08, "r²SCAN with spin–orbit coupling": 3.88}], "agreement": {"margin": 0.05, "all methods": {"on_each_member's_sign": {"agree": 5, "disagree": 0}, "on_each_pair's_order": {"agree": 6, "disagree": 3, "too_close_to_tell": 1}}, "PBEsol against r²SCAN": {"on_each_member's_sign": {"agree": 5, "disagree": 0}, "on_each_pair's_order": {"agree": 8, "disagree": 1, "too_close_to_tell": 1}, "mean_difference": -0.346, "mean_absolute_difference_as_percent_of_the_mean_size": 13.1, "mean_absolute_difference_in_changes_between_members_as_percent_of_their_mean_size": 40.3}, "LAK against r²SCAN": {"on_each_member's_sign": {"agree": 5, "disagree": 0}, "on_each_pair's_order": {"agree": 9, "disagree": 1}, "mean_difference": 0.107, "mean_absolute_difference_as_percent_of_the_mean_size": 8.7, "mean_absolute_difference_in_changes_between_members_as_percent_of_their_mean_size": 32.6}, "HSE06 against r²SCAN": {"on_each_member's_sign": {"agree": 5, "disagree": 0}, "on_each_pair's_order": {"agree": 8, "disagree": 2}, "mean_difference": 1.8, "mean_absolute_difference_as_percent_of_the_mean_size": 62.5, "mean_absolute_difference_in_changes_between_members_as_percent_of_their_mean_size": 249.5}, "r²SCAN with spin–orbit coupling against r²SCAN": {"on_each_member's_sign": {"agree": 5, "disagree": 0}, "on_each_pair's_order": {"agree": 8, "disagree": 2}, "mean_difference": 0.153, "mean_absolute_difference_as_percent_of_the_mean_size": 7.5, "mean_absolute_difference_in_changes_between_members_as_percent_of_their_mean_size": 31.4}}}, {"quantity": "the transverse magnetoresistance at 295 K, in 10 T and for a path of 10 nm, in %", "methods_and_checks": ["Plane-wave PAW DFT, on perfect crystals at zero pressure, some of which may really be disordered, or stable only at another pressure or temperature. The main method is r²SCAN. Every method takes the main one's 0 K lattice. The transport is semiclassical, and the scattering isn't calculated: all states are assumed to have equal paths. It's a mean over three axes at right angles, and has no lab check."], "members": [{"member": "LuNiGe (Pnma)", "note": "In HSE06 the program warned of a possible lower state, with a gap or unpaired spins, though true metals can get that warning too. None was searched for.", "r²SCAN": 2.1, "PBEsol": 2.2, "LAK": 2.1, "HSE06": 2.0, "r²SCAN with spin–orbit coupling": 2.9}, {"member": "LuRuGe (Pnma)", "note": "In HSE06 the program warned of a possible lower state, with a gap or unpaired spins, though true metals can get that warning too. None was searched for.", "r²SCAN": 1.5, "PBEsol": 1.6, "LAK": 1.5, "HSE06": 1.4, "r²SCAN with spin–orbit coupling": 2.0}, {"member": "LuRhGe (Pnma)", "r²SCAN": 0.77, "PBEsol": 0.77, "LAK": 0.78, "HSE06": 0.82, "r²SCAN with spin–orbit coupling": 1.0}, {"member": "LuIrGe (Pnma)", "r²SCAN": 0.8, "PBEsol": 0.69, "LAK": 0.87, "HSE06": 1.3, "r²SCAN with spin–orbit coupling": 1.1}, {"member": "LuPtGe (Pnma)", "note": "In HSE06 the program warned of a possible lower state, with a gap or unpaired spins, though true metals can get that warning too. None was searched for.", "r²SCAN": 2.2, "PBEsol": 2.2, "LAK": 2.2, "HSE06": 2.2, "r²SCAN with spin–orbit coupling": 3.1}], "agreement": {"margin": 0.01, "all methods": {"on_each_member's_sign": {"agree": 5, "disagree": 0}, "on_each_pair's_order": {"agree": 8, "disagree": 1, "too_close_to_tell": 1}}, "PBEsol against r²SCAN": {"on_each_member's_sign": {"agree": 5, "disagree": 0}, "on_each_pair's_order": {"agree": 8, "disagree": 1, "too_close_to_tell": 1}, "mean_difference": 0.018, "mean_absolute_difference_as_percent_of_the_mean_size": 4.2, "mean_absolute_difference_in_changes_between_members_as_percent_of_their_mean_size": 12.5}, "LAK against r²SCAN": {"on_each_member's_sign": {"agree": 5, "disagree": 0}, "on_each_pair's_order": {"agree": 10, "disagree": 0}, "mean_difference": 0.016, "mean_absolute_difference_as_percent_of_the_mean_size": 1.1, "mean_absolute_difference_in_changes_between_members_as_percent_of_their_mean_size": 3.6}, "HSE06 against r²SCAN": {"on_each_member's_sign": {"agree": 5, "disagree": 0}, "on_each_pair's_order": {"agree": 10, "disagree": 0}, "mean_difference": 0.07, "mean_absolute_difference_as_percent_of_the_mean_size": 10.2, "mean_absolute_difference_in_changes_between_members_as_percent_of_their_mean_size": 32.5}, "r²SCAN with spin–orbit coupling against r²SCAN": {"on_each_member's_sign": {"agree": 5, "disagree": 0}, "on_each_pair's_order": {"agree": 10, "disagree": 0}, "mean_difference": 0.546, "mean_absolute_difference_as_percent_of_the_mean_size": 37.0, "mean_absolute_difference_in_changes_between_members_as_percent_of_their_mean_size": 44.2}}}]}